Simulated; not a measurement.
{"formula": "YRuRhP2", "space_group": "I-4m2", "property": "electric field gradients and quadrupole couplings", "method": {"name": "r²SCAN", "program": "dft", "known_error": "In our tests on 74 crystals, 83 quadrupole couplings of various elements lay typically 10% from the measured ones, and within 25% four times in five, though small ones can be far off."}, "notes": ["The gradients are for atoms at rest. Vzz is the tensor's principal value of largest size. A coupling is the size of eQVzz/h, for the isotope's tabulated quadrupole moment Q (Stone, IAEA, INDC(NDS)-0833, 2021)."], "caution": "Some of these results are doubtful; see the notes after them.", "structure": {"cell": {"a": 3.982, "c": 9.711}, "sites": [["Y", "2a", 0, 0, 0], ["Ru", "2c", 0, 0.5, 0.25], ["Rh", "2d", 0, 0.5, 0.75], ["P", "4e", 0, 0, 0.3821]], "relaxed_in": "r²SCAN", "starting_structure": "a calculated one from the Alexandria database"}, "values": {"sites": {"Y": {"Vzz_1e21_V_per_m2": -2.74, "asymmetry": 0.0}, "Ru": {"Vzz_1e21_V_per_m2": -1.37, "asymmetry": 0.0, "Vzz_axis": "along c", "isotope": "101Ru", "quadrupole_coupling_size_MHz": 15.2, "highest_NQR_line_MHz": 4.56}, "Rh": {"Vzz_1e21_V_per_m2": -0.33, "asymmetry": 0.0}, "P": {"Vzz_1e21_V_per_m2": 4.01, "asymmetry": 0.31}}}, "ground_state": {"method": "r²SCAN", "program": "dft", "energy_above_hull_meV_per_atom": 42, "magnetic_order": "none"}, "notes_on_the_results": {"notes": ["By Löwdin's projections, Ru's d orbitals hold 7.56 electrons, and dxy + dx²−y² − (dxz + dyz)/2 − dz² is −0.12, with z along the axis of Vzz. These counts move charge from anions to cations, so they compare only between sites with like neighbours, and to about 0.03 electron. A positive imbalance makes Vzz more positive, but uneven p orbitals, which aren't counted, often outweigh it.", "At Y, Rh and P, a coarser mesh of k-points may change the gradient by up to a quarter, or by 0.04 × 10²¹ V/m² where it is small."]}, "run_times": {"this_property": ["r²SCAN single point with electric field gradients, 2 runs (5 atoms): 24 s (3,087 k-points) and 44 s (5,400 k-points) on 4 vCPUs.", "r²SCAN single point (5 atoms, 1,125 k-points): 18 s on 4 vCPUs (Intel Xeon).", "Together these used 5.7 vCPU-minutes."]}}